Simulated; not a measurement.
{"formula": "Sc3MgZr4", "space_group": "P-1", "property": "plasma frequency and Fermi velocity", "method": {"name": "r²SCAN", "program": "The DFT code and BoltzTraP2 26.3.1", "known_error": "In our tests on 28 metals, its plasma frequencies missed the measured ones by 13% in the median and were mostly too high, most of all in the magnets Fe and FeSn, at 1.7 and 2.6 times the measured."}, "notes": ["BoltzTraP2 interpolated the bands from 1786 irreducible k-points. The sums over the Fermi surface are at 300 K, without spin–orbit coupling. The plasma frequency is Drude's, unscreened. All electrons are taken to have one mean free path λ, which isn't calculated. Correlations that make electrons heavier are left out."], "values": {"plasma_frequency_eV": 2.02, "rms_fermi_velocity_1e5_m_per_s": 1.82, "resistivity_times_mean_free_path_1e-16_ohm_m2": 24.0, "lowest_plasma_frequency_eV": 1.72, "highest_plasma_frequency_eV": 2.31, "resistivity_times_mean_free_path_along_best_axis_1e-16_ohm_m2": 19.4, "resistivity_times_mean_free_path_along_worst_axis_1e-16_ohm_m2": 30.3}, "structure": {"cell": {"a": 3.132, "b": 6.159, "c": 10.488, "alpha": 103.78, "beta": 90.81, "gamma": 103.86}, "sites": [["Sc", "1a", 0, 0, 0], ["Sc", "2i", 0.0997, 0.6463, 0.7391], ["Mg", "1e", 0.5, 0.5, 0], ["Zr", "2i", 0.1903, 0.8784, 0.2522], ["Zr", "2i", 0.3618, 0.2367, 0.5149]], "relaxed_in": "r²SCAN", "starting_structure": "a calculated one from the Alexandria database"}, "ground_state": {"method": "r²SCAN", "program": "dft", "energy_above_hull_meV_per_atom": 78, "magnetic_order": "none"}, "notes_on_the_results": {"notes": ["The plasma frequency is 2.31 eV normal to the bc plane, 2.00 at 2° from [011] and 1.72 at 22° from b, with a root mean square of 2.02. On their own k-mesh, these sums have 1.12 states per eV and atom at the Fermi level.", "The resistivity times λ is 19.4 × 10⁻¹⁶ Ω m² at 5° from the normal to the bc plane, 24.6 at 5° from [011] and 30.3 at 25° from b, with a harmonic mean of 24.0."]}, "run_times": {"this_property": ["r²SCAN single point with band energies, 5 runs (8 atoms, 252 k-points): from 12 s (bands at 320 k-points) to 46 s (bands at 632 k-points) on 16 vCPUs (AMD EPYC), summing to 2.0 min.", "BoltzTraP2, band interpolation and Boltzmann transport, 3 runs (8 atoms, 8 bands): from 4 s (232 irreducible k-points) to 13 s (1,786 irreducible k-points) on 4 vCPUs (AMD EPYC), summing to 22 s.", "Together these used 34 vCPU-minutes."]}}